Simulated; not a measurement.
{"formula": "LiMn3Br8", "space_group": "R-3m", "property": "magnetic moments under pressure", "method": {"name": "r²SCAN+U+rVV10 (U = 1.7 eV on Mn), from cells of slightly less and more volume with the shape and atoms relaxed, at 0 K", "program": "dft", "known_error": "In our tests of r²SCAN on three strongly magnetic metals, the net moment's fall with pressure was within 12% of the measured one in two of them, but three times too small in YFe₂, and in 29 crystals whose d ln m/d ln V was 1 or more, another meta-GGA found no magnetic order in half, and typically differed by a factor of two in the rest."}, "notes": ["Its molecules, chains or layers are only weakly bound to one another, so the modulus, and any slope per GPa, is rough.", "The remaining notes are on the crystal's structure and ground state.", "r²SCAN+U+rVV10 can choose the wrong magnetic order, or give one to a crystal that really has none."], "caution": "Some of these results are doubtful; see the notes after them.", "structure": {"cell": {"a": 7.61, "c": 18.52}, "sites": [["Li", "3a", 0, 0, 0], ["Mn", "9e", 0.5, 0, 0], ["Br", "6c", 0, 0, 0.2482], ["Br", "18h", 0.1634, 0.8366, 0.5868]], "relaxed_in": "r²SCAN+U+rVV10 (U = 1.7 eV on Mn)", "starting_structure": "a calculated one from the Alexandria database"}, "values": {"log_moment_slope_with_log_volume": 0.06, "hydrostatic_bulk_modulus_GPa": 19.7}, "ground_state": {"method": "r²SCAN+U+rVV10", "program": "dft", "energy_above_hull_meV_per_atom": 23, "magnetic_order": "ferromagnetic"}, "notes_on_the_results": {"notes": ["With 2% less and more volume (steps of 0.02 in ln V), and the shape and atoms relaxed, in the same magnetic order, the pressure changes by +0.44 and −0.35 GPa, which is a bulk modulus of 19.7 GPa. Each 1% of volume changes a by 0.18% and c by 0.64%.", "The integral of the spin density's size, which is 1.21 μB per atom, changes by −0.13% when squeezed and by +0.13% when stretched, so d ln m/d ln V is 0.06. The net moment doesn't change.", "In this method a strain lowers the structure's energy, so it is mechanically unstable, and these results are for it with its symmetry kept.", "The remaining notes are on the crystal's structure and ground state.", "The ground state's Fermi level lies about 0.2 eV below a gap of about 3.1 eV, with 1 hole between them for every 12 atoms.", "The crystal comes out as a metal with its U, which suits insulators: a U favours moments, and an order of charges or orbitals that would open a gap can be missed."]}, "run_times": {"this_property": ["r²SCAN+U+rVV10 relaxation in a fixed cell, 7 runs (12 atoms, 7×7×7 k-mesh, spin-polarised): from 9 s (1 step) to 43 s (4 steps) on 16 vCPUs, summing to 3.6 min."]}}